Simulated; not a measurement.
{"formula": "BiSnSbO6", "space_group": "P-31c", "property": "point defect", "of": {"defect": "Sb on Sn's site"}, "method": {"name": "DD-RSH-CAM supercell at one k-point, with the atoms held where r²SCAN left them after a search in PBEsol, and corrected for its size", "program": "VASP 6.6.1, with our DFT code for the band gap and the permittivities, and pydefect 0.10.1 for the correction"}, "notes": ["Charges from +1 to −1 were calculated, in a supercell of 72 atoms whose images lie 9.9 Å apart. There, at one mean-value k-point, away from Γ, VASP relaxed eleven defect structures with PBEsol, and then, with r²SCAN, the best at each charge that the defect held. A relaxation stops, often at its first step in the second functional, once it is predicted to gain under 4 meV more in the first or 8 meV in the second, and that gain is counted. One that runs out of steps may have up to 50 meV left. The size correction (after Kumagai and Oba) uses a static permittivity of 23 to 24 by axis.", "VASP then ran DD-RSH-CAM on four of the defect's structures and on the perfect cell, with the atoms held. Those are the states that were stable in r²SCAN or might become so, and the hybrid hasn't tested any other charge. The valence-band top is the perfect cell's highest level, moved by r²SCAN's step from its k-point to the true top, and the gap of 4.2 eV is DD-RSH-CAM's by our DFT code. These values leave out spin–orbit coupling, which narrows the ground state's gap by 0.38 eV. DD-RSH-CAM's share of exact exchange falls from 100% at short range to 21% at long range, which is the inverse of the crystal's electronic permittivity, and is half way between at 0.4 Å.", "Only the nearest neighbours are listed, so longer bonds may be left out.", "In our tests on nine oxides of Zn, Cd or main-group metals, DD-RSH-CAM's gap was always wider than the measured one, by 0.7 eV on average. So this gap may be too wide, and levels may lie nearer one edge or both than is given.", "The remaining notes are on the crystal's structure and ground state.", "With spin–orbit coupling a gap in r²SCAN is usually too narrow, so it needn't be nearer the real one than the gap without."], "caution": "Some of these results are doubtful; see the notes after them.", "values": {"host_band_gap_eV": 4.21, "stable_charges": null, "transition_levels": [{"charges": "+1/-1", "above_valence_band_eV": null, "below_conduction_band_eV": null}]}, "structure": {"cell": {"a": 5.359, "c": 9.925}, "sites": [["Bi", "2b", 0, 0, 0], ["Sn", "2c", "1/3", "2/3", 0.25], ["Sb", "2d", "2/3", "1/3", 0.25], ["O", "12i", 0.0104, 0.3699, 0.6395]], "relaxed_in": "r²SCAN", "starting_structure": "a calculated one from the Alexandria database"}, "ground_state": {"method": "r²SCAN", "program": "our DFT code", "energy_above_hull_meV_per_atom": 29, "magnetic_order": "none"}, "notes_on_the_results": {"notes": ["As the Fermi level rises through the gap, the defect's charge seems to go from +1 to −1. (+1/−1) isn't settled: at a charge of 0, the study in r²SCAN, with self-interaction taken out, traps its electron, and the hybrid binds it less than that study does, and by under 0.6 eV if at all, on a structure from that study. Whatever that state's energy, the charges +1 and −1 cross 3.80 eV above the valence-band top and 0.42 eV below the conduction-band bottom, so the donor level is at least that deep. The charge of −1 may not be stable at all, since the state at a charge of 0 may lie lower.", "Counting from the valence-band top, the study from r²SCAN's energies, in HSE06's gap of 3.4 eV, has (+1/0) at 2.96 eV; (0/−1) at 3.04 eV. That puts (+1/0) 0.48 eV and (0/−1) 0.40 eV below HSE06's conduction-band bottom. That study's energy at a charge of 0 isn't plain r²SCAN's, whose self-interaction tends to spread a carrier. The trapped electron's energy is taken from its orbital, as calculated in the same structure without that carrier. Not all of that study's levels are settled.", "At a charge of +1, it has 6 O at 2.01 Å, where Sn had 6 O at 2.07 Å. At a charge of −1, it has 6 O at 2.16 to 2.33 Å, where Sn had 6 O at 2.07 Å, and lies 0.3 Å off the site.", "At a charge of −1, DD-RSH-CAM leaves a force of 1.0 eV/Å, net of any in the perfect cell, on an atom, so that state might gain up to some tenths of an eV by relaxing. With self-interaction taken out, the study in r²SCAN traps an electron 0.48 eV from the conduction-band bottom, at a charge of 0. Methods can differ by half an eV or more on such a carrier, even on one structure.", "These further numbers aren't settled. A state at a charge of 0 isn't counted, since a carrier is bound less than in r²SCAN with its self-interaction taken out. If it is counted, then by DD-RSH-CAM's own states, at +1, 0 and −1, (+1/0) lies 0.08 eV inside the conduction band.", "The remaining notes are on the crystal's structure and ground state.", "Without spin–orbit coupling, a wide gap in r²SCAN of an oxide of Bi is typically within about 10% of the measured edge of absorption."], "on_the_method": {"known_error": "This sort of defect wasn't checked systematically, but donors' levels deeper than 0.1 eV were 0.4 eV from measured ones on average, and anion vacancies' 0.2 eV."}}, "run_times": {"this_property": ["Our DFT code, r²SCAN DFPT permittivity and Born charges with their ground state (18 atoms, 48 k-points, further k-points of its own for the field's response): 30 s on 16 vCPUs (AMD EPYC).", "Our DFT code, RPA@r²SCAN dielectric matrix at one q-point with its ground state (18 atoms, 4 k-points, 1,030 empty bands, 150 eV screening cutoff): 18 s on 16 vCPUs (AMD EPYC).", "Our DFT code, DD-RSH-CAM single point (18 atoms, 48 k-points): 35 s on 16 vCPUs (AMD EPYC).", "Our DFT code, r²SCAN single point (18 atoms, 48 k-points): 13 s on 4 vCPUs (AMD EPYC).", "Our DFT code, HSE06 single point (18 atoms, 48 k-points): 42 s on 16 vCPUs (AMD EPYC).", "Our DFT code, r²SCAN single point with band energies (18 atoms, 75 k-points, bands at 4 k-points): 10 s on 4 vCPUs (AMD EPYC).", "Our DFT code, r²SCAN DFPT Γ-point phonons, permittivity and Born charges with their ground state (18 atoms, 48 k-points, further k-points of its own for the field's response): 47 s on 16 vCPUs (AMD EPYC).", "pydefect, finite-size charge corrections, 18 runs: 2 to 4 s each on 4 vCPUs, summing to 41 s.", "Its runs, timed or not, include those on the perfect crystal, and the semilocal search for the defect's structures."]}}